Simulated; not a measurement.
{"formula": "Hf5GaSn3", "space_group": "P6_3/mcm", "property": "orbital make-up of the electronic states", "method": {"name": "r²SCAN, with Löwdin's projections of the states", "program": "our DFT code", "known_error": "In our tests on 61 crystals, our DFT code and VASP agreed within 0.05 eV on a centre and 1 point on a share nine times in ten, but another choice of orbitals often changes a share by 10 to 60% of itself, and typically moves a centre by 0.1 eV, or by 0.3 for an early metal's d and 0.7 for a metal's p."}, "notes": ["Our DFT code projects the states on free atoms' orbitals, made orthogonal by Löwdin's method, and our own script averages over energy, so counts and shares are approximate.", "A shell's centre is the mean energy of the middle 80% of its filled states, over all its element's atoms, and its marks are the means around their 10% and 90% points. Its count includes its share of the bonds, so a formally empty shell has one too.", "Energies are from the Fermi level, and states are counted down to −17 eV. A shell may have gaps between its marks, so its centre is a mean and needn't be a level. Weight in a distant band can pull a mark far out, and the centre too.", "Densities of states are of both spins, and are converged to about 5%, except beside narrow peaks and in dips. Those at the Fermi level are averaged over about 0.1 eV, so beside a steep edge they take in its tail.", "The rest of the states lies in shells that aren't named, such as most elements' outer s, or in no orbital, as between the atoms. Most metals' empty p shells aren't projected on, so their neighbours' counts and shares take in part of that weight.", "These states are calculated without spin–orbit coupling, which would split Hf 5d and Sn 5p."], "structure": {"cell": {"a": 8.598, "c": 5.807}, "sites": [["Hf", "4d", "1/3", "2/3", 0], ["Hf", "6g", 0.2656, 0, 0.25], ["Ga", "2b", 0, 0, 0], ["Sn", "6g", 0.6101, 0, 0.25]], "relaxed_in": "r²SCAN", "starting_structure": "a calculated one from the Materials Project"}, "values": {"filled_shells": {"Hf 5d": {"electrons_per_atom": 3.2, "centre_eV": -1.95, "lower_mark_eV": -6.0, "upper_mark_eV": -0.3}, "Ga 4s": {"electrons_per_atom": 1.1, "centre_eV": -6.8, "lower_mark_eV": -9.2, "upper_mark_eV": -3.5}, "Ga 4p": {"electrons_per_atom": 2.3, "centre_eV": -2.96, "lower_mark_eV": -7.6, "upper_mark_eV": -0.6}, "Sn 5s": {"electrons_per_atom": 1.2, "centre_eV": -8.0, "lower_mark_eV": -9.5, "upper_mark_eV": -4.7}, "Sn 5p": {"electrons_per_atom": 2.9, "centre_eV": -2.95, "lower_mark_eV": -5.7, "upper_mark_eV": -1.2}}, "states_at_the_fermi_level_per_eV_per_atom": 0.53, "mean_states_per_eV_per_atom_in_ranges_from_the_fermi_level": {"−1.5 to 0 eV": 0.71, "−0.3 to 0 eV": 0.66, "0 to 0.3 eV": 0.44, "0 to 1.5 eV": 0.38}, "shares_at_the_fermi_level_percent": {"Hf 5d": 80, "Sn 5p": 8, "Ga 4p": 6, "Sn 5s": 1, "the rest": 5}, "states_at_the_fermi_level_per_eV_per_atom_of_its_element": {"Hf 5d": 0.76, "Ga 4s": 0.009, "Ga 4p": 0.29, "Sn 5s": 0.009, "Sn 5p": 0.12}}, "ground_state": {"method": "r²SCAN", "program": "our DFT code", "energy_above_hull_meV_per_atom": 0, "magnetic_order": "none"}, "notes_on_the_results": {"notes": ["Within 1.5 eV of the Fermi level the density of states, per eV and atom and averaged over about 0.1 eV, is highest (0.95) at −0.70 eV. It stays above half of that from −2.83 to +0.08 eV, which reaches beyond those 1.5 eV. Within 1.5 eV of the Fermi level it is lowest (0.30) at +0.65 eV."]}, "run_times": {"this_property": ["Our DFT code, r²SCAN single point with density of states (18 atoms, 150 k-points, 972-point k-mesh for the density of states): 59 s on 16 vCPUs (AMD EPYC)."]}}